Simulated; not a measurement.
{"formula": "CdZn3Se4", "space_group": "P-43m", "property": "barrier to an ion's migration", "of": {"ion": "Zn", "charge": 2, "mechanism": "interstitial", "path": "the easiest"}, "method": {"name": "HSE06 in a supercell, on paths from nudged elastic bands in the learned potential PET-MAD", "program": "The DFT code, with UPET 0.3.1 and ASE 3.30 for the paths", "known_error": "In our tests on 21 barriers of charged defects in insulators, nearly all of them vacancies, HSE06 missed the measured one by 0.16 eV on average and was too low in 17, where r²SCAN missed by 0.13 eV."}, "notes": ["The barrier is the least energy, above the lowest form of one isolated interstitial, at which the hops that were found join into an endless path. The energy to make the interstitial, its binding to other defects, and zero-point motion are left out.", "The supercell has 64 atoms and repeats every 11.6 Å, with the crystal's lattice held. The interstitial is made by adding Zn²⁺, against a uniform background charge, so no polaron goes with it. The lattice is r²SCAN's, and HSE06's own could give another barrier. The potential has no notion of charge, so its own energies may be those of another charge.", "The potential's own figures and the hops' lengths come from structures that the learned potential PET-MAD relaxed and DFT didn't. The potential was trained on r²SCAN, and has no notion of charge.", "HSE06 samples the supercell's whole zone with one special k-point.", "The search follows a limited number of forms and hops, and can miss a lower path.", "Fixed settings of the search for hops, unless a run says otherwise: BFGS relaxes the defect's forms to 0.015 eV/Å or for 150 steps, whichever comes first. Each hop is first relaxed halfway along, in up to 5 of the roomiest ways past the atoms in between. Only hops that may bear on a barrier, and a few more, get a band, by one of those ways. Another way gets one only if its middle lies below that band's top, so a lower way can be missed. A band starts with 5 to 9 images between its ends, and has springs of 1 eV/Å² and the improved tangent. FIRE moves it to 0.3 eV/Å or for 25 steps, and then, with its top image climbing and looser limits for the others, to 0.04 eV/Å or for 80 steps. A band that passes a resting place is split there. A top image that hasn't settled is then moved on its own, by BFGS. A hop is given up if its ends relax to other places, if over 0.12 eV/Å is left on its top image, or if an atom jumps over 2.2 Å between images. In a larger cell BFGS relaxes each form and saddle to 0.01 eV/Å or for 110 steps, with a saddle kept from moving along its band. Any band still running 120 minutes into the search is stopped, and so is any relaxation at 180 minutes.", "Fixed settings of DFT's correction of a hop: it takes up to 10 quasi-Newton steps, which start from the potential's force constants and move no atom over 0.2 Å. They end once the next is predicted to change the energy by under 0.02 eV, or 0.06 after the last that is allowed, and that change is added. A saddle whose first forces reach 0.15 eV/Å (rms) is also tested by a step off it, if any step is left. HSE06 takes its own such steps after the semilocal functional's, from that one's geometry and force constants wherever it has settled the cell.", "The remaining notes are on the crystal's structure and ground state.", "The gap in r²SCAN is typically 20 to 30% too narrow, by our tests."], "caution": "Some of these results are doubtful; see the notes after them.", "structure": {"cell": {"a": 5.783}, "sites": [["Cd", "1a", 0, 0, 0], ["Zn", "3c", 0, 0.5, 0.5], ["Se", "4e", 0.2615, 0.2615, 0.2615]], "relaxed_in": "r²SCAN", "starting_structure": "a calculated one from the Materials Project"}, "values": {"barrier_eV": 0.8, "path_crosses_the_crystal": "in all three directions", "hops_calculated_in_DFT": [{"between": "form B and form C", "length_Å": 2.53, "direction": "along ⟨111⟩", "saddle_above_the_lowest_form_eV": 0.8}], "energy_above_the_lowest_form_eV": {"form A": 0.0, "form B": 0.15, "form C": 0.77}, "neighbours_of_the_moving_ion": {"at_the_limiting_saddle": "5 Se at 2.58 to 2.95 Å and 1 Cd at 2.79 Å", "nearest_other_atom_there": "Zn at 2.66 Å", "nearest_Se_there_had_they_not_moved": "2.59 to 2.99 Å"}, "by_the_learned_potential_alone": {"barrier_without_size_correction_eV": 0.7, "energies_along_the_limiting_hop_without_size_correction_eV": [0.14, 0.28, 0.47, 0.63, 0.7, 0.64, 0.6], "limiting_hop_bows_by_Å": 0.0}}, "ground_state": {"method": "r²SCAN", "program": "dft", "energy_above_hull_meV_per_atom": 14, "magnetic_order": "none"}, "notes_on_the_results": {"notes": ["As the potential relaxes it in this supercell, without DFT, the interstitial can rest in several forms. Form A is at (0.50, 0.50, 0.50), with 4 Se at 2.44 Å and 6 Zn at 3.04 Å. Form B, which is 0.14 eV higher, is at (0.00, 0.00, 0.50), with 4 Se at 2.51 Å and 2 Cd at 3.08 Å. Form C, which is 0.60 eV higher, is at (0.26, 0.26, 0.74), with 1 Cd at 2.74 Å, 6 Se at 2.78 to 3.04 Å and 3 Zn at 2.63 Å.", "For the interstitial, DFT's energy is that of a structure which the potential relaxed and DFT didn't, since DFT's forces on it were already small.", "The barrier isn't corrected for the strain between the defect and its periodic copies, which is often worth 0.1 eV. The potential's correction, from a cell of 256 atoms (20.0 Å), wasn't applied, since not every form and saddle could be followed into that cell.", "For comparison, r²SCAN by the DFT code puts the limiting saddle 0.80 eV above the same form of the interstitial, in the same supercell, where HSE06 has 0.80. r²SCAN's forces were already small for the interstitial, which it left as the potential had relaxed it.", "On the interstitial as the potential had relaxed it, HSE06 found forces of 0.05 eV/Å (rms), for which the change from relaxing, under 0.02 eV, was only estimated. On the saddle as r²SCAN had relaxed it, HSE06 found forces of 0.06 eV/Å (rms), for which the change from relaxing, under 0.02 eV, was only estimated.", "Of 4 candidate hops, the potential has a finished band for each. With no correction for the cell's size, it has the limiting hop's top at 0.70 eV. The lowest hops that this calculation left to the potential are one from form A to form C, of 2.39 Å along ⟨111⟩, with its top at 0.61 eV; one from form C to form C, in which 2 atoms move together, by 2.46 and 2.46 Å, at 0.87 eV; one from form C to form C, in which 2 atoms move together, by 2.47 and 2.46 Å, at 0.96 eV.", "In the supercell the potential has 0.70 eV for the saddle that limits its own easiest path, and on the same structures, with no atom moved, a second potential, PET-OMat, has 0.29 eV.", "The remaining notes are on the crystal's structure and ground state.", "Learned potentials relaxed some other structures of this formula and put them higher, and DFT didn't calculate them, so one may still be lower."]}, "run_times": {"this_property": ["HSE06 single point, 5 runs: from 26 s (8 atoms, 32 k-points) to 2.8 min (65 atoms, 1 k-point, charged cell) on 16 vCPUs, summing to 9.3 min.", "r²SCAN single point, 12 runs: from 8 s (8 atoms, 32 k-points) to 53 s (65 atoms, 1 k-point, charged cell) on 4 vCPUs, summing to 8.2 min.", "The learned potential PET-MAD, relaxations and nudged elastic bands for an interstitial's hops, then single points of the smaller cell in PET-OMat (65 atoms, at least 4 paths, minima and saddles relaxed again with 257 atoms): 9.4 min on 16 vCPUs (AMD EPYC).", "The learned potential PET-MAD, finite-difference Hessian to precondition DFT's steps, 4 runs (65 atoms): 46 to 48 s each on 4 vCPUs (AMD EPYC), summing to 3.1 min.", "Together these used 5.7 vCPU-hours."]}}